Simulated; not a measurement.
{"formula": "BeZnSi2As4", "space_group": "I-4", "property": "point defect", "of": {"defect": "Zn on Be's site"}, "method": {"name": "HSE06 supercell at one k-point, with the atoms held where r²SCAN left them after a search in PBEsol, and corrected for its size", "program": "VASP 6.6.1, with our DFT code for the band gap and the permittivities, and pydefect 0.10.1 for the correction", "known_error": "This sort of defect wasn't checked systematically, but donors' levels deeper than 0.1 eV were 0.3 eV from measured ones on average, and anion vacancies' 0.5 eV."}, "notes": ["Charges from +2 to −2 were calculated, in a supercell of 48 atoms whose images lie 10.2 Å apart. There, at one mean-value k-point, away from Γ, VASP relaxed 15 defect structures with PBEsol, and then, with r²SCAN, the best at each charge that the defect held. A relaxation stops, often at its first step in the second functional, once it is predicted to gain under 4 meV more in the first or 8 meV in the second, and that gain is counted. One that runs out of steps may have up to 50 meV left. The size correction (after Kumagai and Oba) uses a static permittivity of 11.5 to 11.7 by axis.", "VASP then ran HSE06 on one of the defect's structures and on the perfect cell, with the atoms held. Those are the states that were stable in r²SCAN or might become so, and the hybrid hasn't tested any other charge. The valence-band top is the perfect cell's highest level, moved by r²SCAN's step from its k-point to the true top, and the gap of 1.8 eV is HSE06's by our DFT code.", "An electron that might trap itself beside it wasn't sought. Only the nearest neighbours are listed, so longer bonds may be left out.", "The remaining notes are on the crystal's structure and ground state.", "The gap in r²SCAN is typically 20 to 30% too narrow, by our tests."], "structure": {"cell": {"a": 5.464, "c": 10.814}, "sites": [["Be", "2a", 0, 0, 0], ["Zn", "2c", 0, 0.5, 0.25], ["Si", "2b", 0, 0, 0.5], ["Si", "2d", 0, 0.5, 0.75], ["As", "8g", 0.2374, 0.248, 0.8802]], "relaxed_in": "r²SCAN", "starting_structure": "a calculated one from the Open Quantum Materials Database"}, "values": {"host_band_gap_eV": 1.76, "stable_charges": [0], "transition_levels": []}, "ground_state": {"method": "r²SCAN", "program": "our DFT code", "energy_above_hull_meV_per_atom": 10, "magnetic_order": "none"}, "notes_on_the_results": {"notes": ["The defect is neutral at every Fermi level, with no level found in the gap. No positive state was found to be stable in the gap. No negative state was found to be stable in the gap.", "Counting from the valence-band top, the study from r²SCAN's energies, in the same gap, has no level in the gap.", "At a charge of 0, it has 4 As at 2.43 Å, where Be had 4 As at 2.28 Å."]}, "run_times": {"this_property": ["Our DFT code, r²SCAN single point (8 atoms, 75 k-points): 8 s on 4 vCPUs (AMD EPYC).", "Our DFT code, HSE06 single point with band energies (8 atoms, 5×5×5 k-mesh, bands at 4 k-points): 80 s on 16 vCPUs (AMD EPYC).", "Our DFT code, r²SCAN single point with band energies (8 atoms, 128 k-points, bands at 4 k-points): 11 s on 4 vCPUs (AMD EPYC).", "Our DFT code, r²SCAN DFPT Γ-point phonons, permittivity and Born charges with their ground state (8 atoms, 128 k-points, 432-point k-mesh for the density and further k-points of its own for the field's response): 55 s on 16 vCPUs (AMD EPYC).", "pydefect, finite-size charge corrections, 12 runs: 2 to 4 s each on 4 vCPUs (AMD EPYC), summing to 29 s.", "Its runs, timed or not, include those on the perfect crystal, and the semilocal search for the defect's structures."]}}